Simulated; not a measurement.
{"formula": "Y2ScN3", "space_group": "P-3m1", "property": "point defect", "of": {"defect": "Mn on Sc's site"}, "method": {"name": "HSE06 supercell at one k-point, with the atoms held where r²SCAN left them after a search in PBEsol, and corrected for its size", "program": "VASP 6.6.1, with our DFT code for the band gap and the permittivities, our DFT code for the step to the valence-band top, and pydefect 0.10.1 for the correction", "known_error": "Twelve levels of V to Ni in five semiconductors, none an oxide or halide, lay 0.2 eV too near the valence band on average and up to 0.75. Any check of this hybrid's levels against measurement, here or in the notes, used r²SCAN's step from the supercell's highest filled level to the valence-band top. None was repeated with the hybrid's own step, which is used here. That step is calculated in our DFT code, and is taken to be the same in VASP."}, "notes": ["Charges from +4 to −2 were calculated, in a supercell of 54 atoms whose images lie 10.1 Å apart. There, at one mean-value k-point, away from Γ, VASP relaxed 39 defect structures with PBEsol, and then, with r²SCAN, the best at each charge that the defect held. A relaxation stops, often at its first step in the second functional, once it is predicted to gain under 4 meV more in the first or 8 meV in the second, and that gain is counted. One that runs out of steps may have up to 50 meV left. The size correction (after Kumagai and Oba) uses a static permittivity of 67 to 70 by axis.", "Where Mn has a partly filled d or f shell, its levels are less sure, since its structures and spins come from semilocal functionals, and a hybrid too can misplace such a shell.", "Only the nearest neighbours are listed, so longer bonds may be left out."], "caution": "The crystal's structure or ground state is in some doubt; see the notes after the results.", "values": {"host_band_gap_eV": 0.99, "stable_charges": [1, 0, -1], "transition_levels": [{"charges": "+1/0", "above_valence_band_eV": 0.37, "below_conduction_band_eV": 0.63}, {"charges": "0/-1", "above_valence_band_eV": 0.73, "below_conduction_band_eV": 0.26}]}, "structure": {"cell": {"a": 3.373, "c": 8.256}, "sites": [["Y", "2d", "1/3", "2/3", 0.3266], ["Sc", "1a", 0, 0, 0], ["N", "1b", 0, 0, 0.5], ["N", "2d", "1/3", "2/3", 0.8458]], "relaxed_in": "r²SCAN", "starting_structure": "a calculated one from the Open Quantum Materials Database"}, "ground_state": {"method": "r²SCAN", "program": "our DFT code", "energy_above_hull_meV_per_atom": 51, "magnetic_order": "none"}, "notes_on_the_results": {"notes": ["VASP then ran HSE06 on six of the defect's structures and on the perfect cell, with the atoms held. Those are the states that were stable in r²SCAN or might become so, with any other spin that lay lowest in PBEsol but that neither of the two could hold, and the hybrid hasn't tested any other charge. The valence-band top is the perfect cell's highest level, moved by HSE06's own step from its k-point to the true top, and the gap of 1.0 eV is HSE06's by our DFT code. The step from the perfect cell's highest filled level to the valence-band top is 0.43 eV, by two HSE06 runs in our DFT code on r²SCAN's structures: the perfect supercell at its one k-point, and the crystal's own cell on a k-mesh. Having only one k-point shifts that level, usually downwards through the exact exchange, and counting the step from it cancels that error.", "As the Fermi level rises through the gap, the defect's charge goes from +1 to 0, then −1. (+1/0) lies 0.37 eV above the valence-band top and 0.63 eV below the conduction-band bottom. (0/−1) lies 0.73 eV above the valence-band top and 0.26 eV below the conduction-band bottom.", "Counting from the valence-band top, the study from r²SCAN's energies, in the same gap, has (+1/0) at 0.84 eV. That study's figures are by VASP.", "At a charge of +1, with three unpaired electrons and 84% of the atoms' spin on one Mn, it has 6 N at 2.03 to 2.51 Å, where Sc had 6 N at 2.33 Å. At a charge of 0, with four unpaired electrons and 92% of the atoms' spin on one Mn, it has 6 N at 2.19 to 2.43 Å, where Sc had 6 N at 2.33 Å. At a charge of −1, with five unpaired electrons and 94% of the atoms' spin on one Mn, it has 6 N at 2.39 to 2.42 Å, where Sc had 6 N at 2.33 Å.", "In HSE06 some of the charge is in a band at a charge of +4, +2 and −2, so those are left out.", "At least one of VASP's SCFs in the hybrid diverged. Our script discards such an SCF and tries again, with gentler mixing or else by direct minimisation (ALGO = All), which the inputs here may not show. A retry can fail too, or end in an electronic state that isn't the lowest.", "The remaining notes are on the crystal's structure and ground state.", "In r²SCAN, a gap as narrow as this crystal's is often half the real one, or less."]}, "run_times": {"this_property": ["Our DFT code, r²SCAN single point (6 atoms, 144 k-points): 4 s on 4 vCPUs (Intel Xeon 6975P-C).", "Our DFT code, HSE06 single point with band energies (6 atoms, 243 k-points, bands at 1 k-point): 21 s on 16 vCPUs (AMD EPYC).", "Our DFT code, r²SCAN single point with band energies (6 atoms, 243 k-points, bands at 4 k-points): 7 s on 4 vCPUs (Intel Xeon Platinum 8488C).", "Our DFT code, r²SCAN DFPT Γ-point phonons, permittivity and Born charges with their ground state (6 atoms, 243 k-points, 1,125-point k-mesh for the density and further k-points of its own for the field's response): 87 s on 4 vCPUs (AMD EPYC 9R45).", "pydefect, finite-size charge corrections, 47 runs: 1 to 4 s each on 4 vCPUs, summing to 1.9 min.", "Our DFT code, HSE06 single point of the perfect supercell for the step to the valence-band top (54 atoms, 1 k-point): 12 s on 16 vCPUs (Intel Xeon).", "Our DFT code, HSE06 single point with band edges for the step to the valence-band top (6 atoms, 243 k-points): 9 s on 16 vCPUs (Intel Xeon).", "Its runs, timed or not, include those on the perfect crystal, and the semilocal search for the defect's structures."]}}